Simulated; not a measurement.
{"formula": "Mg30CoFeO32", "space_group": "P4/mmm", "property": "band gap", "method": {"name": "HSE06, without phonons or spin–orbit coupling", "program": "dft", "known_error": "In our tests on 44 magnetic insulators of 3d metals, HSE06 missed the measured gap, mostly an edge of absorption, by 0.7 eV on average, and was usually too wide."}, "notes": ["Whether the gap is direct is left open, since the calculated cell is nearly 32 copies of a smaller one, whose bands it folds together.", "Excitations within a partly filled d shell can absorb light far below this gap.", "The remaining notes are on the crystal's structure and ground state.", "r²SCAN+U can choose the wrong magnetic order, or give one to a crystal that really has none."], "caution": "The crystal's structure or ground state is in some doubt; see the notes after the results.", "structure": {"cell": {"a": 8.419, "c": 8.431}, "sites": [["Mg", "1a", 0, 0, 0], ["Mg", "1c", 0.5, 0.5, 0], ["Mg", "2e", 0, 0.5, 0.5], ["Mg", "2f", 0, 0.5, 0], ["Mg", "4j", 0.25, 0.25, 0], ["Mg", "4k", 0.2493, 0.2493, 0.5], ["Mg", "8s", 0.25, 0, 0.25], ["Mg", "8t", 0.25, 0.5, 0.2495], ["Co", "1b", 0, 0, 0.5], ["Fe", "1d", 0.5, 0.5, 0.5], ["O", "2g", 0, 0, 0.2471], ["O", "2h", 0.5, 0.5, 0.2434], ["O", "4i", 0, 0.5, 0.2497], ["O", "4l", 0.25, 0, 0], ["O", "4m", 0.2526, 0, 0.5], ["O", "4n", 0.2491, 0.5, 0], ["O", "4o", 0.2466, 0.5, 0.5], ["O", "8r", 0.2499, 0.2499, 0.2505]], "relaxed_in": "r²SCAN+U (U = 2.3 eV on Co and 2.5 eV on Fe)", "starting_structure": "a calculated one from the Materials Project"}, "values": {"band_gap_eV": 3.15, "gap_type": null, "least_direct_gap_eV": null, "sizes_of_the_largest_moments_within_atomic_spheres_μB": {"Fe": 3.47, "Co": 2.62}}, "ground_state": {"method": "r²SCAN+U", "program": "dft", "energy_above_hull_meV_per_atom": 6, "band_gap_eV": 2.33, "magnetic_order": "ferrimagnetic", "kind_of_order_is_decided_in_this_method": false}, "notes_on_the_results": {"notes": ["The remaining notes are on the crystal's structure and ground state.", "The lowest calculated mixture of competing phases rests on the fitted energy of Co, with which that metal's compounds are usually off by 0.1 eV for each of its atoms, and seldom by over 0.3. Alloys and other metal-rich compounds of Co are left out in r²SCAN+U, and one of them might lower the mixture.", "The magnetic order is undecided, since the lowest states are too close to rank with confidence."]}, "run_times": {"this_property": ["HSE06 single point with band energies (64 atoms, 12 k-points, bands at 3 k-points, spin-polarised): 4.0 min on 32 vCPUs (Intel Xeon)."]}}